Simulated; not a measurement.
{"formula": "Sc8C4O", "space_group": "R-3m", "property": "electric field gradients and quadrupole couplings", "method": {"name": "r²SCAN", "program": "dft", "known_error": "In our tests on 74 crystals, 83 quadrupole couplings of various elements lay typically 10% from the measured ones, and within 25% four times in five, though small ones can be far off."}, "notes": ["The gradients are for atoms at rest. Vzz is the tensor's principal value of largest size. A coupling is the size of eQVzz/h, for the isotope's tabulated quadrupole moment Q (Stone, IAEA, INDC(NDS)-0833, 2021). A site's number counts its element's sites in the structure's order."], "caution": "Some of these results are doubtful; see the notes after them.", "values": {"sites": {"Sc1": {"Vzz_1e21_V_per_m2": -0.01}, "Sc2": {"Vzz_1e21_V_per_m2": -1.05, "asymmetry": 0.8, "Vzz_axis": "at right angles to c", "isotope": "45Sc", "quadrupole_coupling_size_MHz": 5.56, "highest_NQR_line_MHz": 1.11}, "C1": {"Vzz_1e21_V_per_m2": 0.98, "asymmetry": 0.0}, "C2": {"Vzz_1e21_V_per_m2": 0.62, "asymmetry": 0.34}, "O": {"Vzz_1e21_V_per_m2": -0.88, "asymmetry": 0.0, "isotope": "17O", "quadrupole_coupling_size_MHz": 0.546, "highest_NQR_line_MHz": 0.164}}}, "structure": {"cell": {"a": 6.625, "c": 16.098}, "sites": [["Sc", "6c", 0, 0, 0.2577], ["Sc", "18h", 0.1632, 0.8368, 0.5891], ["C", "3a", 0, 0, 0], ["C", "9e", 0.5, 0, 0], ["O", "3b", 0, 0, 0.5]], "relaxed_in": "r²SCAN", "starting_structure": "a calculated one from the Alexandria database"}, "ground_state": {"method": "r²SCAN", "program": "dft", "energy_above_hull_meV_per_atom": 24, "magnetic_order": "none"}, "notes_on_the_results": {"notes": ["At C1, C2 and O, a coarser mesh of k-points may change the gradient by up to a quarter, or by 0.04 × 10²¹ V/m² where it is small.", "At Sc1 the asymmetry comes out as 0.00, with Vzz along c, and 45Sc's coupling and highest NQR line as 0.067 and 0.014 MHz. Only Vzz is given as a value, and it shows only that the gradient is near zero, since in a metal so small a one may be mostly the k-mesh's noise."]}, "run_times": {"this_property": ["r²SCAN single point with electric field gradients (13 atoms, 1,024 k-points): 9 s on 16 vCPUs (AMD EPYC).", "r²SCAN single point with electric field gradients (13 atoms, 432 k-points): 14 s on 4 vCPUs (AMD EPYC).", "Together these used 3.3 vCPU-minutes."]}}